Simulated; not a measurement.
{"formula": "ZnS", "space_group": "F-43m", "property": "a dopant's or impurity's charge states, levels and formation energy", "of": {"defect": "Sr on Zn's site"}, "series": ["Guests on Zn's site in ZnS (F-43m)", "Sr on Zn's site in different crystals"], "results": {"r²SCAN": {"method": {"name": "r²SCAN supercell at one k-point, searched from several starting structures in PBEsol, corrected for its size, and set against HSE06's band edges, with the energies of the states that are stable or nearly so from a larger supercell of 128 atoms", "program": "VASP 6.6.1 for the supercells and the alignment of the band edges, and our DFT code for the host's permittivities, gap in HSE06 and competing phases, with our own scripts for the search, the relaxations and the size correction", "known_error": "As it's run here, against 16 measured levels of s and p elements on a site (12 in Si or Ge), this method was 0.09 eV off on average, or 7% of the gap (34% at worst), where guessing mid-gap is 31% off. That passed our mark. It gave no value for 2 more. The tests of the method as it's run here weren't blind: the calculation, and our rules for which values count, were refined after results on those cases had been seen, though nothing was fitted to them. Formation energies were checked only for 8 interstitial 3d metals in Si, and were 0.43 eV (16%) from measured ones on average, and mostly too low.", "formation_energies": "They are VASP's, all raised by 0.02 eV, which is our DFT code's difference from it on single points at a charge of 0, each with its own elements. That is because VASP's PAW files here are lighter."}, "values": {"host_band_gap_in_HSE06_eV": 3.38, "stable_charges": [0], "further_charges_may_be_stable": true, "transition_levels": [], "growth_for_these_energies": {"favours_the_defect": "most", "chemical_potentials_from_elements_at_0_K_eV": {"Sr": -4.89, "Zn": -1.97}, "in_equilibrium_with": ["solid SrS from the Materials Project"]}}, "bader_charges": {"method": "Bader's partition of r²SCAN's density in our DFT code, on VASP's structures and spins, in units of e. They are usually much smaller than formal charges.", "by_the_cell's_charge": {"0": {"guest": 1.48, "atom_that_it_replaces": 0.97, "nearest_neighbours": [{"element": "S", "count": 4, "mean_charge": -1.09, "in_the_perfect_crystal": -0.97}]}}}, "second_code": {"method": "Our DFT code repeated the stable states in r²SCAN as single points on VASP's structures and spins, with its own PAW files and its own energies of the elements. It then searched each for a lower electronic state, with the spin free and the atoms held. The structures, the band edges, any change in a larger supercell and any hydrogen-like estimate are taken from the first calculation, so those aren't checked. For a localised carrier only the closed shell at its structure was repeated, since its energy is taken from that.", "formation_energy_from_the_elements_in_mid_gap": {"VASP_eV": -1.05, "dft_eV": -1.02, "difference_as_percent": 2.2}, "search_by_charge": {"0": "It found no state more than 0.05 eV lower."}}}, "HSE06": {"method": {"name": "HSE06 supercell at one k-point, with the atoms relaxed from where r²SCAN left them after a search in PBEsol, and corrected for its size, with r²SCAN's changes of energy in a larger supercell of 128 atoms", "program": "Our DFT code, after the semilocal runs in VASP 6.6.1, with our own scripts for the search, the relaxations and the size correction", "known_error": "As it's run here, against 18 measured levels of s and p elements on a site (13 in Si or Ge), this method was 0.08 eV off on average, or 9% of the gap (36% at worst), and mostly too high, where guessing mid-gap is 32% off. That passed our mark. The tests of the method as it's run here weren't blind: the calculation, and our rules for which values count, were refined after results on those cases had been seen, though nothing was fitted to them."}, "values": {"host_band_gap_eV": 3.38, "stable_charges": [1, 0], "transition_levels": [{"charges": "+1/0", "above_valence_band_eV": 0.16, "below_conduction_band_eV": 3.22}], "capture_of_a_carrier": {"charge_before": 1, "captures": "electron", "zero_phonon_line_eV": 3.22, "relaxation_energy_eV": 0.66, "mean_phonon_energy_meV": 25, "huang_rhys_factor": null, "classical_barrier_to_nonradiative_capture_eV": 2.48, "emission_peak_if_radiative_eV": 2.56, "emission_width_at_300_K_eV": 0.45}}}, "DD-RSH-CAM": {"method": {"name": "DD-RSH-CAM supercell at one k-point, with the atoms relaxed from where r²SCAN left them after a search in PBEsol, and corrected for its size, with r²SCAN's changes of energy in a larger supercell of 128 atoms", "program": "Our DFT code, after the semilocal runs in VASP 6.6.1, with our own scripts for the search, the relaxations and the size correction", "known_error": "As it's run here, against 16 measured levels of s and p elements on a site (13 in Si or Ge), this method was 0.10 eV off on average, or 10% of the gap (42% at worst), and mostly too high, where guessing mid-gap is 31% off. That passed our mark. It gave no value for 2 more. The tests of the method as it's run here weren't blind: the calculation, and our rules for which values count, were refined after results on those cases had been seen, though nothing was fitted to them."}, "values": {"host_band_gap_eV": 4.09, "stable_charges": [1, 0], "transition_levels": [{"charges": "+1/0", "above_valence_band_eV": 0.62, "below_conduction_band_eV": 3.48}], "capture_of_a_carrier": {"charge_before": 1, "captures": "electron", "zero_phonon_line_eV": 3.48, "relaxation_energy_eV": 0.75, "mean_phonon_energy_meV": 25, "huang_rhys_factor": null, "classical_barrier_to_nonradiative_capture_eV": 2.49, "emission_peak_if_radiative_eV": 2.73, "emission_width_at_300_K_eV": 0.48}}}}, "formation_energy_from_the_elements_in_mid_gap": {"about": "The guest comes from its element at 0 K, and any atom that it replaces returns to its own, so no compound limits their chemical potentials. The Fermi level is in the middle of HSE06's gap, and each method has its own lowest charge there. The elements have r²SCAN's structures and magnetic orders in each method, but for weak moments and moves worth under 0.05 eV, and any change that r²SCAN found in a larger supercell is added in each. Unless it's noted otherwise, the r²SCAN and rev-vdW-DF2 values are VASP's, shifted by our DFT code's difference from it on single points in r²SCAN. The HSE06 value comes from the same code and supercells as its levels, with no dispersion forces. The rev-vdW-DF2 value comes from single points in VASP on r²SCAN's structures and spins, at each charge within 0.5 eV of the lowest in r²SCAN. HSE06's and rev-vdW-DF2's formation energies haven't been checked against measurements.", "r²SCAN": {"program": "VASP, shifted towards our DFT code", "charge": 0, "energy_eV": -1.02}, "HSE06": {"program": "our DFT code", "charge": 0, "energy_eV": -0.77, "by_charge_with_fermi_level_at_valence_band_top_eV": {"+1": -0.93, "0": -0.77}}, "rev-vdW-DF2": {"program": "VASP, shifted towards our DFT code", "charge": 0, "energy_eV": -0.94}, "agreement": {"on_the_sign": "they agree", "spread_eV": 0.25, "spread_as_percent_of_the_mean_size": 27}}, "explaining_quantities": {"about": "These are for the first supercell, and the charges that came out stable, except those whose energy is only an estimate. Each functional relaxes from the last one's structure, and stops once it's predicted to gain under 8 meV more (16 in r²SCAN, after its first step), so distances may be a few hundredths of an Å off its own minimum, or still the last one's. One k-point can split bonds that should be equal, by as much as 6% for a soft centre in a narrow gap, and so a splitting of that size doesn't show a real distortion. A guest's move off its site may be false too. Orbitals are Kohn–Sham ones at the supercell's one k-point, which misses the band edges, and count from that functional's own valence-band top with no correction for the cell's charge, so they aren't transition levels. The nearest atoms needn't all be bonded.", "host_band_edges_on_r²SCAN's_structure_with_the_mean_potentials_aligned": {"r²SCAN": {"valence_band_top_eV": 0.0, "conduction_band_bottom_eV": 2.7}, "HSE06": {"valence_band_top_eV": -0.45, "conduction_band_bottom_eV": 2.92}}, "host_static_permittivity_in_r²SCAN_principal_values": [8.5, 8.5, 8.5], "r²SCAN": {"moments_and_shares": "within VASP's atomic spheres", "nearest_atoms_of_the_replaced_atom_Å": {"S": [2.33, 2.33, 2.34, 2.34]}, "by_charge": {"+1": {"is_settled": false, "nearest_atoms_Å": {"S": [2.71, 2.71, 2.81, 2.82]}, "guest_off_its_site_Å": 0.8, "largest_move_of_a_host_atom_Å": 0.74, "percent_of_the_trapped_carrier_on_the_guest": 6}, "0": {"no_atom_moved_in_this_functional": true, "nearest_atoms_Å": {"S": [2.69, 2.69, 2.71, 2.72]}, "guest_off_its_site_Å": 0.11, "largest_move_of_a_host_atom_Å": 0.42, "the_cell's_moment_μB": 0, "highest_filled_orbital": {"eV": -0.05, "percent_on_the_guest": 3}, "lowest_empty_orbital": {"eV": 3.59, "percent_on_the_guest": 1}}}}, "HSE06": {"moments_and_shares": "Hirshfeld's and Voronoi's, in our DFT code", "nearest_atoms_of_the_replaced_atom_Å": {"S": [2.33, 2.33, 2.34, 2.34]}, "by_charge": {"+1": {"nearest_atoms_Å": {"S": [2.72, 2.73, 2.78, 2.78]}, "guest_off_its_site_Å": 0.79, "largest_move_of_a_host_atom_Å": 0.75, "the_cell's_moment_μB": 1, "moment_on_the_guest_μB": 0.05, "highest_filled_orbital": {"eV": -0.09, "percent_on_the_guest": 1}, "lowest_empty_orbital": {"eV": 0.97, "percent_on_the_guest": 5}}, "0": {"nearest_atoms_Å": {"S": [2.67, 2.67, 2.68, 2.69]}, "guest_off_its_site_Å": 0.11, "largest_move_of_a_host_atom_Å": 0.4, "the_cell's_moment_μB": 0, "highest_filled_orbital": {"eV": -0.09, "percent_on_the_guest": 2}, "lowest_empty_orbital": {"eV": 4.32, "percent_on_the_guest": 1}}}}, "DD-RSH-CAM": {"moments_and_shares": "Hirshfeld's and Voronoi's, in our DFT code", "nearest_atoms_of_the_replaced_atom_Å": {"S": [2.33, 2.33, 2.34, 2.34]}, "by_charge": {"+1": {"nearest_atoms_Å": {"S": [2.73, 2.73, 2.8, 2.81]}, "guest_off_its_site_Å": 0.88, "largest_move_of_a_host_atom_Å": 0.77, "the_cell's_moment_μB": 1, "moment_on_the_guest_μB": 0.05, "highest_filled_orbital": {"eV": -0.06, "percent_on_the_guest": 1}, "lowest_empty_orbital": {"eV": 1.77, "percent_on_the_guest": 5}}, "0": {"nearest_atoms_Å": {"S": [2.67, 2.67, 2.69, 2.7]}, "guest_off_its_site_Å": 0.13, "largest_move_of_a_host_atom_Å": 0.4, "the_cell's_moment_μB": 0, "highest_filled_orbital": {"eV": -0.07, "percent_on_the_guest": 3}, "lowest_empty_orbital": {"eV": 5.06, "percent_on_the_guest": 2}}}}}, "structure": {"host": {"relaxed_in": "r²SCAN", "relaxed_by": "our DFT code", "cell": {"a": 5.39}, "sites": [["Zn", "4a", 0, 0, 0], ["S", "4c", 0.25, 0.25, 0.25]], "starting_structure": "a measured one from the Crystallography Open Database"}, "defect_in_r²SCAN": {"supercell_vectors_Å": [[-8.085, 0.0, 8.085], [0.0, 8.085, 8.085], [-8.085, 8.085, 0.0]], "the_16_nearest_atoms_from_the_guest_by_charge_Å": {"+1, not settled": [["S", 1.82, -0.79, -1.85], ["S", -1.85, -0.8, 1.82], ["S", 1.33, 2.1, 1.32], ["S", -1.35, 2.08, -1.35], ["Zn", 2.88, -1.95, -0.09], ["Zn", -0.08, -1.95, 2.88], ["Zn", 0.06, -1.94, -2.91], ["Zn", -2.91, -1.95, 0.05], ["S", 1.29, -3.05, 1.28], ["S", -1.31, -3.05, -1.32], ["Zn", 2.68, 0.81, 2.67], ["Zn", -2.7, 0.81, -2.7], ["Zn", -2.83, 1.04, 2.79], ["Zn", 2.8, 1.04, -2.83], ["S", 1.3, -0.52, 4.04], ["S", 4.05, -0.52, 1.3]], "0": [["S", 1.57, -1.47, -1.61], ["S", -1.6, -1.48, 1.57], ["S", 1.53, 1.65, 1.51], ["S", -1.53, 1.64, -1.54], ["Zn", -0.01, -2.64, 2.74], ["Zn", 2.74, -2.64, -0.02], ["Zn", -2.77, -2.64, -0.03], ["Zn", -0.02, -2.64, -2.77], ["Zn", 2.72, 0.11, 2.71], ["Zn", -2.76, 0.12, 2.72], ["Zn", -2.74, 0.11, -2.75], ["Zn", 2.73, 0.12, -2.77], ["Zn", -0.03, 2.84, 2.71], ["Zn", 2.72, 2.84, -0.04], ["Zn", -2.73, 2.84, -0.01], ["Zn", 0.0, 2.84, -2.74]]}}}, "notes": {"on all the methods": ["Charges from +2 to −2 were calculated, in a supercell of 54 atoms whose images lie 11.4 Å apart. There, at one mean-value k-point, away from Γ, VASP relaxed 22 defect structures with PBEsol, and then, with r²SCAN, the best at each charge that the defect held. A relaxation stops, often at its first step in the second functional, once it is predicted to gain under 4 meV more in the first or 8 meV in the second (16 after its first step), and that gain is counted. One that runs out of steps may have up to 50 meV left. The size correction (after Kumagai and Oba) uses a static permittivity of 8.5. Of the structures in PBEsol, 4 began from random distortions, at a charge of 0. Where PBEsol left other forms near the best there, the lowest few were relaxed in r²SCAN too. Last, one in PBEsol began from the best structure of a nearby charge. That stage found no clearly lower state that is counted.", "An electron that might trap itself beside it wasn't sought.", "Only the nearest neighbours are listed, so longer bonds may be left out.", "Every value leaves out spin–orbit coupling, which in r²SCAN narrows the host's gap by 0.02 eV (1%).", "The host was relaxed with its symmetry kept. On a coarser k-mesh that both codes took, VASP's gap with the supercell's PAW files differs from our DFT code's in HSE06 by −0.023 eV (−0.7%), and in DD-RSH-CAM by −0.018 eV (−0.4%).", "DD-RSH-CAM's share of exact exchange comes from the electronic permittivity in r²SCAN, and wasn't made self-consistent. Fitted to the screening in the random-phase approximation on r²SCAN's bands, its inverse range is 1.30 Å⁻¹.", "The search can still miss a lower structure. In 91 settled defects of a random sample, twelve further random starting structures at each charge that they held lowered the least energy at some Fermi level by over 0.1 eV in 11, in r²SCAN's first supercell. The median of those falls was 0.4 eV (17% of the gap), and the largest 1.9 eV. Counting unstable charges too, 27 of 424 states fell by over 0.1 eV. This record's values include no such further random structures.", "To scale any error here, 0.1 eV is 3% of this crystal's gap in HSE06. The tests and other runs of ours that the methods' notes cite mostly used earlier builds of the programs."], "on r²SCAN": ["Aligned by the mean electrostatic potential, HSE06's valence-band top lies 0.45 eV below r²SCAN's, and its conduction-band bottom 0.22 eV above r²SCAN's, whose gap is 2.70 eV with the supercell's settings. Unless it is said below, a deep level stays put while those edges move, so its depth changes by that edge's shift.", "With r²SCAN, VASP also relaxed the states that are stable or nearly so in a larger supercell, of 128 atoms whose images lie 15.2 Å apart, and corrected them likewise. That changed their energies by −0.21 eV at 0. One more state was run in that cell, but at a charge of +1, a carrier that was held in the first cell didn't stay localised there by our test, which can be too strict, so its energy is less sure. In the larger cell the trapped hole kept 14% of its orbital on its leading atom, against 28% in the first. So it isn't settled that the hole traps itself, and its trapped structure may come from the first cell's small size. The results include those changes, while the structures and the relaxation that follows a capture are the first cell's. Any other charge takes the change of the nearest one that was repeated. Counting from the valence-band top, the first cell alone gave (+1/0) at 0.44 eV. Not all of that is settled. A still larger cell might move the formation energy by up to as much again, either way.", "At a charge of 0, it has 4 S at 2.69 to 2.72 Å, where Zn had 4 S at 2.33 Å. At a charge of +1 the defect has the localised hole. It is shared by two S, which close from 3.48 to 3.12 Å and hold 28% and 23% of its orbital. Farther out, one Sr at 5.85 Å moves most, by 0.69 Å.", "At a charge of +2 it or the atoms near it can rearrange, but the best such structure that was found misses being stable by 0.76 eV where it comes nearest: it has 6 S at 2.72 to 3.16 Å and 3 Zn at 3.12 to 3.21 Å, where Zn had 4 S at 2.33 Å, and lies 1.4 Å off the site, and 2 S atoms have moved 1.0 to 1.1 Å off their sites, and two S have formed a bond of 2.10 Å.", "The following capture's numbers are only for information, and aren't settled, since the energy of one of its two charges isn't. At a charge of +1 the defect can capture an electron from the conduction-band bottom, which frees 2.94 eV. The atoms then move, by 9.5 amu^½ Å in mass-weighted distance, and give 0.67 eV to phonons, so the emission peaks at 2.27 eV. Of that relaxation, 0.14 eV is the correction for the cell's size, mostly for the ions' polarisation beyond it. The motion and its forces are only those within the cell. By the forces that set off that motion, the phonons' mean energy is 23 meV, and so the Huang–Rhys factor is 29. That makes the band 0.30 eV wide at half its height in the cold, and 0.45 eV at 300 K. The two states' parabolas cross 1.9 eV up, which is the classical barrier to capture without light. Any error in HSE06's gap passes into these energies.", "At a charge of +1 the hole was trapped only in the first supercell, so it may be shallow, and that charge's energy and levels aren't settled. Whether a charge more positive than 0 is stable isn't known, since that turns on an energy that this method can't give.", "These numbers aren't settled, and are only for information. With the Fermi level at the valence-band top, the formation energy came out at 2.22 eV at a charge of +2 and 1.47 eV at +1. A localised carrier's energy is from an orbital of the distorted cell without it, and moves with its band edge from r²SCAN to HSE06. Counted from the valence-band top, the runs put the level (+1/0) at 0.44 eV.", "The supercell's shape and volume were held, and the strain around this Sr reaches its images, so the formation energies may be too high or too low.", "HSE06 often makes so wide a gap too narrow, by a few tenths of an eV or, in the widest, by over 2 eV, so levels may lie further from one edge or both than is given, and one just inside the true gap may be missed. The edges' error also passes into the formation energies of charged states, and of those with a shallow or localised carrier.", "The chemical potentials rest on energies at 0 K in r²SCAN, by our DFT code, of the elements, the host and any competing phases, each relaxed within its symmetry and searched for lower magnetic states in small cells. Those phases were picked from lists of known and predicted crystals by earlier calculations and learned potentials' estimates, so one may have been missed. Unmeasured cells that seem to be only the host with a little of the guest weren't counted.", "The formation energy depends only on the difference between the two chemical potentials, and other pairs may give the same."], "on HSE06": ["Our DFT code then relaxed the perfect cell and three of the defect's structures in HSE06, on the same lattice. The perfect cell's atoms hardly moved. The valence-band top is the perfect cell's highest level, moved by HSE06's step from its k-point to the true top, and the gap of 3.4 eV is HSE06's by our DFT code.", "At each structure's end our DFT code searched for a lower electronic state, with the net spin free. The atoms were held in that search, so it can miss a state that is lower only once they have moved. For the states that count it found none more than 0.03 eV lower.", "With r²SCAN, VASP also relaxed the states that are stable or nearly so in a larger supercell, of 128 atoms whose images lie 15.2 Å apart, and corrected them likewise. That changed their energies by −0.21 eV at 0. One more state was run in that cell, but at a charge of +1, a carrier that was held in the first cell didn't stay localised there by our test, which can be too strict, so its energy is less sure. HSE06 wasn't run in that cell, and its energies at those charges are given the same changes. Any other charge takes the change of the nearest one that was repeated.", "As the Fermi level rises through the gap, the defect's charge goes from +1 to 0. (+1/0) lies 0.16 eV above the valence-band top and 3.22 eV below the conduction-band bottom. No negative state was found to be stable in the gap.", "Counting from the valence-band top, the study from r²SCAN's energies, in the same gap, has (+1/0) at 0.44 eV. That study's energy at a charge of +1 isn't plain r²SCAN's, whose self-interaction tends to spread a carrier. The trapped hole's energy is taken from its orbital, as calculated in the same structure without that carrier. Not all of that study's levels are settled.", "At a charge of 0, it has 4 S at 2.68 Å, where Zn had 4 S at 2.33 Å. At a charge of +1, with one unpaired electron and 78% of the atoms' spin on three S, it has 4 S at 2.72 to 2.78 Å, where Zn had 4 S at 2.33 Å, and lies 0.8 Å off the site, and 2 S atoms have moved 0.7 Å away from the defect's site.", "At a charge of +2 it can rearrange, but the best such structure that was found misses being stable by 0.39 eV where it comes nearest: it has 6 S at 2.70 to 3.16 Å and 3 Zn at 3.12 to 3.21 Å, where Zn had 4 S at 2.33 Å, and lies 1.4 Å off the site, and 2 S atoms have moved 1.0 to 1.1 Å off their sites, and two S have formed a bond of 2.09 Å.", "The defect's own relaxation in HSE06 gained 0.01 eV at +2, 0.01 eV at +1 and 0.00 eV at 0. With self-interaction taken out, the study in r²SCAN traps a hole 0.44 eV from the valence-band top, at a charge of +1. Methods can differ by half an eV or more on such a carrier, even on one structure.", "At a charge of +1 the defect can capture an electron from the conduction-band bottom, which frees 3.22 eV. The atoms then move, by 9.7 amu^½ Å in mass-weighted distance, and give 0.66 eV to phonons, so the emission peaks at 2.56 eV. Of that relaxation, 0.09 eV is the correction for the cell's size, mostly for the ions' polarisation beyond it. The motion and its forces are only those within the cell. By the forces that set off that motion, the phonons' mean energy is 25 meV. That makes the band 0.30 eV wide at half its height in the cold, and 0.45 eV at 300 K. The two states' parabolas cross 2.5 eV up, which is the classical barrier to capture without light. Any error in HSE06's gap passes into these energies. Stiff modes rule the phonons' mean energy, and far softer ones the atoms' motion, so that Huang–Rhys factor can't be trusted. This hybrid's light, as it's calculated here, wasn't checked against measurement. In r²SCAN a carrier at a charge of +1 didn't stay localised in the larger supercell. The hybrid wasn't run there, so the first cell's small size may be what holds its own, and this capture's numbers are less sure.", "HSE06 often makes so wide a gap too narrow, by a few tenths of an eV or, in the widest, by over 2 eV, so levels may lie further from one edge or both than is given, and one just inside the true gap may be missed.", "The search can miss holes that are trapped on separate anions, and the hybrid was given a further start for them only where its notes say so, on one choice of atoms. So a state with several holes may lie lower than any here, by some tenths of an eV or more, which would move or add levels on the valence band's side."], "on DD-RSH-CAM": ["Our DFT code then relaxed the perfect cell and three of the defect's structures in DD-RSH-CAM, on the same lattice. The perfect cell's atoms hardly moved. The valence-band top is the perfect cell's highest level, moved by DD-RSH-CAM's step from its k-point to the true top, and the gap of 4.1 eV is DD-RSH-CAM's by our DFT code. DD-RSH-CAM's share of exact exchange falls from 100% at short range to 18% at long range, which is the inverse of the crystal's electronic permittivity, and is half way between at 0.4 Å.", "At each structure's end our DFT code searched for a lower electronic state, with the net spin free. The atoms were held in that search, so it can miss a state that is lower only once they have moved. For the states that count it found none more than 0.03 eV lower.", "With r²SCAN, VASP also relaxed the states that are stable or nearly so in a larger supercell, of 128 atoms whose images lie 15.2 Å apart, and corrected them likewise. That changed their energies by −0.21 eV at 0. One more state was run in that cell, but at a charge of +1, a carrier that was held in the first cell didn't stay localised there by our test, which can be too strict, so its energy is less sure. DD-RSH-CAM wasn't run in that cell, and its energies at those charges are given the same changes. Any other charge takes the change of the nearest one that was repeated.", "As the Fermi level rises through the gap, the defect's charge goes from +1 to 0. (+1/0) lies 0.62 eV above the valence-band top and 3.48 eV below the conduction-band bottom. No negative state was found to be stable in the gap.", "Counting from the valence-band top, the study from r²SCAN's energies, in HSE06's gap of 3.4 eV, has (+1/0) at 0.44 eV. That puts (+1/0) 2.94 eV below HSE06's conduction-band bottom. That study's energy at a charge of +1 isn't plain r²SCAN's, whose self-interaction tends to spread a carrier. The trapped hole's energy is taken from its orbital, as calculated in the same structure without that carrier. Not all of that study's levels are settled.", "At a charge of 0, it has 4 S at 2.67 to 2.70 Å, where Zn had 4 S at 2.33 Å. At a charge of +1, with one unpaired electron and 83% of the atoms' spin on three S, it has 4 S at 2.73 to 2.81 Å, where Zn had 4 S at 2.33 Å, and lies 0.9 Å off the site, and 2 S atoms have moved 0.8 Å away from the defect's site.", "At a charge of +2 it can rearrange, but the best such structure that was found misses being stable by 0.02 eV where it comes nearest: it has 7 S at 2.70 to 3.27 Å and 3 Zn at 3.11 to 3.20 Å, where Zn had 4 S at 2.33 Å, and lies 1.5 Å off the site, and 2 S atoms have moved 0.9 to 1.1 Å off their sites, and two S have formed a bond of 2.07 Å.", "The defect's own relaxation in DD-RSH-CAM gained 0.05 eV at +2, 0.04 eV at +1 and 0.01 eV at 0. With self-interaction taken out, the study in r²SCAN traps a hole 0.44 eV from the valence-band top, at a charge of +1. Methods can differ by half an eV or more on such a carrier, even on one structure.", "At a charge of +1 the defect can capture an electron from the conduction-band bottom, which frees 3.48 eV. The atoms then move, by 10.7 amu^½ Å in mass-weighted distance, and give 0.75 eV to phonons, so the emission peaks at 2.73 eV. Of that relaxation, 0.09 eV is the correction for the cell's size, mostly for the ions' polarisation beyond it. The motion and its forces are only those within the cell. By the forces that set off that motion, the phonons' mean energy is 25 meV. That makes the band 0.33 eV wide at half its height in the cold, and 0.48 eV at 300 K. The two states' parabolas cross 2.5 eV up, which is the classical barrier to capture without light. Any error in DD-RSH-CAM's gap passes into these energies. Stiff modes rule the phonons' mean energy, and far softer ones the atoms' motion, so that Huang–Rhys factor can't be trusted. This hybrid's light, as it's calculated here, wasn't checked against measurement. In r²SCAN a carrier at a charge of +1 didn't stay localised in the larger supercell. The hybrid wasn't run there, so the first cell's small size may be what holds its own, and this capture's numbers are less sure.", "The search can miss holes that are trapped on separate anions, and the hybrid was given a further start for them only where its notes say so, on one choice of atoms. So a state with several holes may lie lower than any here, by some tenths of an eV or more, which would move or add levels on the valence band's side."]}, "run_times": ["HSE06 single point, with a search for lower states, in our DFT code, 2 runs (54 atoms): 58 to 116 s each on 8 vCPUs (AMD EPYC).", "HSE06 relaxation, with a search for lower states, in our DFT code, 4 runs (54 atoms): 53 to 391 s each on 8 vCPUs (AMD EPYC, Intel Xeon).", "HSE06 band edges of the host in our DFT code (2 atoms): 4 s on 16 vCPUs (AMD EPYC).", "DD-RSH-CAM single point, with a search for lower states, in our DFT code, 2 runs (54 atoms): 60 to 165 s each on 8 vCPUs (AMD EPYC).", "DD-RSH-CAM relaxation, with a search for lower states, in our DFT code, 4 runs (54 atoms): 70 to 533 s each on 8 vCPUs (AMD EPYC).", "DD-RSH-CAM band edges of the host in our DFT code (2 atoms): 7 s on 16 vCPUs (AMD EPYC).", "HSE06 single point of a reference in our DFT code, 2 runs (1 to 2 atoms): 14 to 15 s each on 8 vCPUs (AMD EPYC, Intel Xeon).", "r²SCAN single point, with a search for lower states, in our DFT code, 3 runs (54 atoms): 34 to 119 s each on 8 vCPUs (AMD EPYC, Intel Xeon).", "r²SCAN single point of a reference in our DFT code, 2 runs (1 to 2 atoms): 3 to 6 s each on 8 vCPUs (AMD EPYC, Intel Xeon)."]}